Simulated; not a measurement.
{"formula": "CaZn2Si2O7·H2O", "space_group": "Aea2", "property": "phonon spectrum", "method": {"name": "harmonic phonons by finite displacements in r²SCAN", "program": "The DFT code for the forces and phonopy 4.13 for the interpolation, with our own scripts for the force constants and sums", "known_error": "In our tests of r²SCAN on insulators without moments, the highest optical frequency at Γ, without any longitudinal shift, was typically 1.3% from the measured one (91 crystals) and the entropy at 298 K 1.2% (62), with nine in ten within about 6 and 4%, but one soft polar mode was 30% too low."}, "notes": ["The force constants are from frozen waves at 6 distinct wavevectors, on a superlattice that is at least 10 Å across.", "The LO–TO splitting is from Born charges and ε∞ found by perturbation theory with r²SCAN.", "The optical frequencies at Γ are without the shift of the longitudinal modes.", "The sums over the modes are given whether or not the crystal survives to each temperature, and leave out anharmonicity and thermal expansion.", "An instability between the calculated wavevectors could be missed, as could a weak one to a uniform strain.", "The Debye temperature is that of a Debye spectrum with the same mean frequency, and can lie far from the usual one, which rests on the sound waves.", "The dispersion's lines are in the reciprocal axes of the conventional cell, and run from Γ up to the wave that doubles the primitive cell. A point with * is interpolated, which is least sure for the lowest branches, and can make a real mode imaginary. At ζ = 0 the longitudinal modes have their shift for that direction.", "Wavevectors q are in the reciprocal axes of the conventional cell.", "The remaining notes are on the crystal's structure and ground state.", "The gap in r²SCAN is typically 20 to 30% too narrow, by our tests."], "values": {"has_imaginary_modes": false, "highest_frequency_cm-1": 3499, "optical_frequencies_at_gamma_cm-1": [59, 75, 82, 91, 103, 104, 109, 120, 122, 146, 146, 149, 159, 162, 174, 175, 176, 180, 183, 191, 194, 199, 220, 221, 239, 242, 255, 266, 267, 272, 275, 296, 302, 307, 323, 334, 350, 354, 365, 388, 389, 402, 405, 440, 444, 446, 446, 466, 480, 485, 488, 516, 548, 552, 571, 577, 580, 584, 588, 625, 627, 671, 677, 704, 714, 718, 721, 853, 869, 903, 907, 913, 918, 929, 934, 939, 944, 950, 958, 958, 979, 1693, 1694, 3466, 3468, 3481, 3493], "highest_longitudinal_frequency_at_gamma_cm-1": 3499, "frequencies_at_zone_boundary_cm-1": {"q = (1/2, 0, 0)": [42, 42, 46, 46, 82, 82, 92, 92, 104, 104, 121, 121, 137, 137, 153, 153, 162, 162, 176, 176, 195, 195, 198, 198, 217, 217, 228, 228, 250, 250, 265, 265, 279, 279, 306, 306, 307, 307, 348, 348, 357, 357, 388, 388, 404, 404, 442, 442, 446, 446, 471, 471, 495, 495, 551, 551, 565, 565, 580, 580, 586, 586, 626, 626, 678, 678, 715, 715, 720, 720, 870, 870, 905, 905, 922, 922, 939, 939, 946, 946, 956, 956, 984, 984, 1694, 1694, 3467, 3467, 3494, 3494], "q = (1/2, 1/2, 1/2)": [77, 77, 92, 92, 99, 99, 110, 110, 125, 125, 137, 137, 150, 150, 158, 158, 171, 171, 181, 181, 192, 192, 203, 203, 214, 214, 233, 233, 248, 248, 253, 253, 272, 272, 284, 284, 318, 318, 336, 336, 351, 351, 385, 385, 408, 408, 443, 443, 444, 444, 482, 482, 500, 500, 532, 532, 562, 562, 584, 584, 590, 590, 629, 629, 668, 668, 691, 691, 725, 725, 849, 849, 906, 906, 924, 924, 931, 931, 939, 939, 975, 975, 1007, 1007, 1696, 1696, 3472, 3472, 3486, 3486], "q = (0, 1/2, 1/2)": [78, 78, 90, 90, 105, 105, 113, 113, 118, 118, 137, 137, 147, 147, 165, 165, 168, 168, 180, 180, 191, 191, 200, 200, 216, 216, 232, 232, 248, 248, 254, 254, 270, 270, 286, 286, 319, 319, 334, 334, 352, 352, 385, 385, 408, 408, 442, 442, 445, 445, 478, 478, 504, 504, 529, 529, 566, 566, 578, 578, 593, 593, 630, 630, 668, 668, 691, 691, 725, 725, 849, 849, 906, 906, 924, 924, 931, 931, 939, 939, 976, 976, 1007, 1007, 1696, 1696, 3471, 3471, 3486, 3486], "q = (0, 0, 1)": [87, 94, 102, 108, 110, 114, 115, 116, 124, 135, 135, 137, 138, 142, 158, 161, 162, 171, 172, 179, 181, 186, 192, 196, 196, 204, 214, 219, 242, 255, 268, 271, 279, 283, 283, 290, 298, 322, 325, 340, 343, 348, 375, 402, 408, 408, 442, 452, 456, 458, 495, 498, 500, 502, 530, 533, 539, 560, 576, 586, 587, 588, 628, 628, 659, 660, 705, 706, 709, 711, 839, 844, 910, 913, 924, 929, 934, 941, 941, 944, 969, 973, 1004, 1030, 1700, 1704, 3477, 3480, 3481, 3482], "q = (1/2, 0, 1)": [91, 91, 106, 106, 113, 113, 119, 119, 124, 124, 132, 132, 144, 144, 160, 160, 165, 165, 176, 176, 180, 180, 196, 196, 202, 202, 216, 216, 247, 247, 272, 272, 278, 278, 287, 287, 306, 306, 341, 341, 342, 342, 389, 389, 408, 408, 447, 447, 458, 458, 497, 497, 503, 503, 526, 526, 551, 551, 582, 582, 588, 588, 628, 628, 659, 659, 707, 707, 708, 708, 841, 841, 911, 911, 927, 927, 939, 939, 941, 941, 969, 969, 1018, 1018, 1702, 1702, 3479, 3479, 3482, 3482]}, "dispersion_cm-1": {"(ζ, 0, 0)": {"ζ = 0": [0, 0, 0, 59, 75, 82, 92, 103, 104, 115, 120, 122, 146, 149, 151, 159, 162, 174, 175, 176, 180, 191, 192, 199, 203, 220, 222, 239, 242, 255, 266, 267, 272, 294, 296, 302, 307, 323, 334, 350, 354, 365, 388, 389, 402, 405, 440, 445, 446, 447, 466, 480, 485, 502, 548, 552, 563, 571, 577, 580, 585, 588, 625, 627, 677, 679, 714, 716, 718, 721, 869, 870, 903, 907, 918, 929, 933, 939, 944, 950, 956, 958, 979, 988, 1693, 1694, 3466, 3468, 3493, 3494], "ζ = 1/4*": [21, 25, 43, 56, 61, 90, 94, 97, 103, 113, 116, 128, 138, 144, 152, 155, 159, 166, 176, 176, 186, 195, 199, 201, 209, 219, 219, 238, 244, 254, 263, 270, 272, 288, 300, 305, 307, 317, 341, 350, 354, 362, 388, 389, 402, 405, 441, 445, 445, 447, 467, 476, 489, 500, 549, 552, 563, 569, 578, 580, 585, 588, 625, 627, 677, 678, 714, 715, 719, 721, 869, 870, 904, 907, 919, 926, 936, 939, 944, 949, 956, 957, 981, 987, 1693, 1694, 3467, 3468, 3494, 3494], "ζ = 1/2": [42, 42, 46, 46, 82, 82, 92, 92, 104, 104, 121, 121, 137, 137, 153, 153, 162, 162, 176, 176, 195, 195, 198, 198, 217, 217, 228, 228, 250, 250, 265, 265, 279, 279, 306, 306, 307, 307, 348, 348, 357, 357, 388, 388, 404, 404, 442, 442, 446, 446, 471, 471, 495, 495, 551, 551, 565, 565, 580, 580, 586, 586, 626, 626, 678, 678, 715, 715, 720, 720, 870, 870, 905, 905, 922, 922, 939, 939, 946, 946, 956, 956, 984, 984, 1694, 1694, 3467, 3467, 3494, 3494]}, "(0, ζ, 0)": {"ζ = 0": [0, 0, 0, 61, 75, 82, 91, 104, 107, 109, 120, 126, 146, 146, 149, 159, 162, 175, 175, 176, 180, 183, 191, 194, 199, 221, 239, 239, 242, 257, 266, 272, 275, 296, 297, 302, 307, 323, 341, 350, 354, 365, 388, 389, 402, 405, 440, 444, 446, 447, 466, 485, 487, 488, 516, 552, 552, 577, 580, 584, 588, 604, 625, 627, 671, 677, 704, 718, 721, 721, 853, 872, 903, 907, 913, 919, 929, 934, 944, 950, 958, 958, 975, 1028, 1693, 1694, 3466, 3468, 3481, 3499], "ζ = 1/2*": [85, 86, 92, 95, 104, 109, 112, 114, 122, 125, 131, 139, 143, 147, 151, 153, 162, 175, 179, 183, 189, 196, 197, 203, 206, 216, 224, 228, 250, 253, 257, 259, 262, 279, 292, 294, 316, 322, 335, 341, 345, 348, 380, 390, 406, 407, 438, 445, 445, 448, 478, 482, 498, 508, 527, 530, 558, 574, 575, 578, 587, 600, 630, 631, 667, 667, 688, 694, 723, 727, 845, 855, 910, 911, 922, 923, 924, 931, 938, 952, 975, 978, 994, 1008, 1695, 1696, 3470, 3472, 3483, 3487], "ζ = 1": [87, 94, 102, 108, 110, 114, 115, 116, 124, 135, 135, 137, 138, 142, 158, 161, 162, 171, 172, 179, 181, 186, 192, 196, 196, 204, 214, 219, 242, 255, 268, 271, 279, 283, 283, 290, 298, 322, 325, 340, 343, 348, 375, 402, 408, 408, 442, 452, 456, 458, 495, 498, 500, 502, 530, 533, 539, 560, 576, 586, 587, 588, 628, 628, 659, 660, 705, 706, 709, 711, 839, 844, 910, 913, 924, 929, 934, 941, 941, 944, 969, 973, 1004, 1030, 1700, 1704, 3477, 3480, 3481, 3482]}, "(0, 0, ζ)": {"ζ = 0": [0, 0, 0, 59, 75, 82, 91, 103, 104, 109, 120, 122, 146, 146, 149, 162, 162, 174, 175, 176, 180, 183, 191, 194, 199, 220, 221, 242, 255, 266, 267, 272, 275, 279, 297, 307, 323, 327, 334, 354, 355, 365, 388, 389, 404, 405, 442, 444, 446, 447, 479, 480, 485, 488, 516, 548, 553, 571, 577, 581, 584, 588, 626, 627, 671, 677, 704, 714, 721, 727, 853, 869, 907, 911, 913, 918, 934, 939, 943, 950, 958, 958, 979, 1024, 1693, 1701, 3468, 3481, 3482, 3493], "ζ = 1/2*": [63, 65, 84, 95, 96, 106, 110, 113, 115, 124, 129, 130, 143, 145, 145, 155, 156, 156, 175, 178, 181, 184, 188, 193, 210, 216, 217, 234, 260, 261, 269, 269, 274, 277, 289, 293, 299, 321, 330, 349, 353, 356, 382, 394, 408, 409, 445, 449, 449, 449, 489, 491, 492, 492, 527, 540, 545, 566, 577, 584, 586, 589, 626, 627, 665, 669, 706, 708, 712, 720, 847, 848, 911, 916, 921, 931, 932, 939, 941, 945, 964, 964, 991, 1027, 1698, 1702, 3474, 3481, 3481, 3486], "ζ = 1": [87, 94, 102, 108, 110, 114, 115, 116, 124, 135, 135, 137, 138, 142, 158, 161, 162, 171, 172, 179, 181, 186, 192, 196, 196, 204, 214, 219, 242, 255, 268, 271, 279, 283, 283, 290, 298, 322, 325, 340, 343, 348, 375, 402, 408, 408, 442, 452, 456, 458, 495, 498, 500, 502, 530, 533, 539, 560, 576, 586, 587, 588, 628, 628, 659, 660, 705, 706, 709, 711, 839, 844, 910, 913, 924, 929, 934, 941, 941, 944, 969, 973, 1004, 1030, 1700, 1704, 3477, 3480, 3481, 3482]}}, "density_of_states": {"bin_width_cm-1": 200, "percent_of_modes": [26, 23, 20, 9, 14, 1, 0, 0, 2, 0, 0, 0, 0, 0, 0, 0, 0, 4]}, "mean_frequency_cm-1": 600, "mean_frequency_by_element_cm-1": {"Ca": 204, "Zn": 190, "H": 1687, "Si": 586, "O": 484}, "debye_temperature_of_the_mean_frequency_K": 1152, "widest_gap_cm-1": 1762, "branch_groups": [{"branches": 42, "range_cm-1": [0, 365], "kinetic_energy_percent": {"O": 51, "Zn": 26, "Ca": 13}}, {"branches": 4, "range_cm-1": [375, 410], "kinetic_energy_percent": {"O": 67, "Si": 14}}, {"branches": 4, "range_cm-1": [438, 458], "kinetic_energy_percent": {"O": 63, "Si": 27}}, {"branches": 4, "range_cm-1": [466, 508], "kinetic_energy_percent": {"O": 81, "Si": 11}}, {"branches": 8, "range_cm-1": [516, 604], "kinetic_energy_percent": {"O": 80, "Si": 12}}, {"branches": 2, "range_cm-1": [625, 631], "kinetic_energy_percent": {"H": 80, "O": 17}}, {"branches": 2, "range_cm-1": [659, 679], "kinetic_energy_percent": {"H": 86, "O": 12}}, {"branches": 4, "range_cm-1": [688, 728], "kinetic_energy_percent": {"H": 46, "O": 35, "Si": 18}}, {"branches": 2, "range_cm-1": [839, 872], "kinetic_energy_percent": {"O": 85, "Si": 14}}, {"branches": 12, "range_cm-1": [903, 1030], "kinetic_energy_percent": {"O": 64, "Si": 35}}, {"branches": 2, "range_cm-1": [1693, 1704], "kinetic_energy_percent": {"H": 93}}, {"branches": 4, "range_cm-1": [3466, 3499], "kinetic_energy_percent": {"H": 94}}], "zero_point_energy_meV_per_atom": 111.6, "vibrational_free_energy_meV_per_atom": {"50 K": 111, "100 K": 110, "200 K": 103, "298 K": 89, "600 K": 16, "1000 K": -131}, "vibrational_entropy_J_per_K_mol_atoms": {"50 K": 1.0, "100 K": 4.0, "200 K": 10.6, "298 K": 16.3, "600 K": 29.4, "1000 K": 40.6}, "isochoric_heat_capacity_J_per_K_mol_atoms": {"50 K": 2.4, "100 K": 6.7, "200 K": 12.5, "298 K": 16.1, "600 K": 20.9, "1000 K": 22.8}, "isochoric_specific_heat_at_298_K_J_per_g_K": 0.676, "mean_on_site_force_constant_N_per_m": {"Ca": 120, "Zn": 193, "H": 265, "Si": 733, "O": 338}, "rms_displacement_along_one_axis_at_298_K_Å": {"Ca": 0.09, "Zn": 0.085, "H": 0.168, "Si": 0.072, "O": 0.098}, "rms_displacement_along_one_axis_at_0_K_Å": {"Ca": 0.05, "Zn": 0.043, "H": 0.139, "Si": 0.042, "O": 0.06}, "rms_displacement_by_axis_at_298_K_Å": {"Ca": {"a": 0.099, "b": 0.084, "c": 0.086}, "Zn": {"a": 0.082, "b": 0.082, "c": 0.091}, "H": {"a": 0.179, "b": 0.174, "c": 0.15}, "Si": {"a": 0.071, "b": 0.075, "c": 0.07}, "O": {"a": 0.101, "b": 0.1, "c": 0.093}}}, "structure": {"cell": {"a": 12.492, "b": 6.292, "c": 8.537}, "sites": [["Ca", "4a", 0, 0, 0], ["Zn", "8b", 0.2472, 0.2421, 0.3824], ["H", "8b", 0.0469, 0.421, 0.8392], ["Si", "8b", 0.1183, 0.0038, 0.6227], ["O", "4a", 0, 0, 0.2684], ["O", "4a", 0, 0, 0.7133], ["O", "8b", 0.122, 0.3014, 0.0042], ["O", "8b", 0.128, 0.2243, 0.5272], ["O", "8b", 0.2069, 0.4936, 0.2628]], "relaxed_in": "r²SCAN", "starting_structure": "a measured one from the Crystallography Open Database"}, "ground_state": {"method": "r²SCAN", "program": "dft", "energy_above_hull_meV_per_atom": 2, "magnetic_order": "none"}, "notes_on_the_results": {"notes": ["The zone's boundary is listed only where a wave doubles the cell. The softest mode there has 37% of its kinetic energy on Zn, 37% on O and 15% on Si, and moves the atoms mostly along b. O moves furthest."]}, "run_times": {"this_property": ["r²SCAN single point (30 atoms, 64 k-points): 41 s on 4 vCPUs (AMD EPYC).", "r²SCAN single point, 209 runs: from 10 s (30 atoms, 64 k-points) to 37 s (60 atoms, 32 k-points) on 16 vCPUs, summing to 75 min.", "r²SCAN DFPT permittivity and Born charges with their ground state (30 atoms, 30 k-points, further k-points of its own for the field's response): 20 s on 16 vCPUs (AMD EPYC).", "phonopy, phonon spectrum and thermal properties from given force constants (30 atoms): 5 s on 4 vCPUs (AMD EPYC).", "phonopy, phonon density of states from given force constants (30 atoms): 3 s on 4 vCPUs (AMD EPYC).", "phonopy, phonon dispersion from given force constants (30 atoms): 2 s on 4 vCPUs (AMD EPYC).", "Together these used 20 vCPU-hours."]}}